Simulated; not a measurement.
{"formula": "Ca(BH4)2", "space_group": "Fddd", "property": "band gap", "method": {"name": "HSE06, without phonons or spin–orbit coupling, but for the values that name the coupling", "program": "dft"}, "values": {"band_gap_eV": 6.29, "gap_type": "direct", "valence_top_at": "Γ", "conduction_bottom_at": "Γ", "least_direct_gap_eV": 6.29, "band_gap_with_spin_orbit_eV": 6.29}, "structure": {"origin_choice": 2, "cell": {"a": 7.356, "b": 8.741, "c": 12.969}, "sites": [["Ca", "8a", 0.125, 0.125, 0.125], ["B", "16g", 0.125, 0.125, 0.3487], ["H", "32h", 0.0118, 0.3779, 0.5449], ["H", "32h", 0.1109, 0.0125, 0.4031]], "relaxed_in": "r²SCAN", "starting_structure": "a calculated one from the Materials Project"}, "ground_state": {"method": "r²SCAN", "program": "dft", "energy_above_hull_meV_per_atom": 0, "band_gap_eV": 5.38, "magnetic_order": "none"}, "notes_on_the_results": {"notes": ["Spin–orbit coupling doesn't change the gap in r²SCAN on this structure, and so is taken not to change HSE06's."], "on_the_method": {"known_error": "In our tests on 19 crystals other than halides to which it gave over 6 eV, HSE06 missed the measured gap, mostly an edge of absorption, by 0.65 eV on average, and was usually too narrow."}}, "run_times": {"this_property": ["HSE06 single point with band energies (22 atoms, 32 k-points, bands at 1 k-point): 9 s on 16 vCPUs (AMD EPYC).", "r²SCAN+SOC single point with band energies (22 atoms, 45 k-points, with a search for the band edges over many further k-points): 7 s on 16 vCPUs (AMD EPYC).", "Together these used 4.3 vCPU-minutes.", "Of these, the runs added for a study of the band edges with spin–orbit coupling (methods run: r²SCAN+SOC) used 1.9 vCPU-minutes.", "A calculation may also rest on runs that weren't added for it."]}}